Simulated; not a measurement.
{"formula": "KGdTeSe", "space_group": "R3m", "property": "altermagnetism and spin splitting", "method": {"name": "r²SCAN+rVV10", "program": "dft", "known_error": "Its classing of a given order agreed with a second analysis for all 137 antiferromagnets in our tests, so it is as sure as the calculated order and structure."}, "notes": ["These values belong to the calculated collinear order, which may well not be the real one, and another order would have others.", "The values leave out spin–orbit coupling.", "The remaining notes are on the crystal's structure and ground state.", "The gap in r²SCAN+rVV10 is typically 20 to 30% too narrow, by our tests.", "With spin–orbit coupling a gap in r²SCAN+rVV10 is usually too narrow, so it needn't be nearer the real one than the gap without.", "r²SCAN+rVV10 can choose the wrong magnetic order, or give one to a crystal that really has none."], "structure": {"cell": {"a": 4.352, "c": 23.537}, "sites": [["K", "3a", 0, 0, 0], ["Gd", "3a", 0, 0, 0.4893], ["Te", "3a", 0, 0, 0.233], ["Se", "3a", 0, 0, 0.7588]], "relaxed_in": "r²SCAN+rVV10", "starting_structure": "a calculated one from the Open Quantum Materials Database"}, "values": {"is_altermagnet": false, "largest_spin_moment_within_a_sphere_μB": 7.0}, "ground_state": {"method": "r²SCAN+rVV10", "program": "dft", "energy_above_hull_meV_per_atom": 13, "magnetic_order": "antiferromagnetic"}, "notes_on_the_results": {"notes": ["In the calculated order, spins are opposed in 2/3 of the Gd–Gd pairs at 4.35 Å. The real crystal's pattern can be another.", "It isn't an altermagnet, since a translation takes one spin's atoms to the other's, which makes the two spins' bands the same at every k-point. None of the orders that were searched is one."]}}